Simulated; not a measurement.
{"formula": "YRu2Ge2", "space_group": "I4/mmm", "property": "plasma frequency and Fermi velocity", "method": {"name": "r²SCAN", "program": "The DFT code and BoltzTraP2 26.3.1", "known_error": "In our tests on 28 metals, its plasma frequencies missed the measured ones by 13% in the median and were mostly too high, most of all in the magnets Fe and FeSn, at 1.7 and 2.6 times the measured."}, "notes": ["BoltzTraP2 interpolated the bands from 210 irreducible k-points. The sums over the Fermi surface are at 300 K, without spin–orbit coupling. The plasma frequency is Drude's, unscreened. All electrons are taken to have one mean free path λ, which isn't calculated. Correlations that make electrons heavier are left out."], "values": {"plasma_frequency_eV": 4.35, "rms_fermi_velocity_1e5_m_per_s": 5.58, "resistivity_times_mean_free_path_1e-16_ohm_m2": 15.2, "lowest_plasma_frequency_eV": 3.78, "highest_plasma_frequency_eV": 5.29, "resistivity_times_mean_free_path_along_best_axis_1e-16_ohm_m2": 10.7, "resistivity_times_mean_free_path_along_worst_axis_1e-16_ohm_m2": 19.3}, "structure": {"cell": {"a": 4.244, "c": 9.794}, "sites": [["Y", "2a", 0, 0, 0], ["Ru", "4d", 0, 0.5, 0.25], ["Ge", "4e", 0, 0, 0.3688]], "relaxed_in": "r²SCAN", "starting_structure": "a measured one from the Crystallography Open Database"}, "ground_state": {"method": "r²SCAN", "program": "dft", "energy_above_hull_meV_per_atom": 0, "magnetic_order": "none"}, "notes_on_the_results": {"notes": ["The plasma frequency is 3.78 eV in the ab plane and 5.29 along c, with a root mean square of 4.35.", "The resistivity times λ is 19.3 × 10⁻¹⁶ Ω m² in the ab plane and 10.7 along c, with a harmonic mean of 15.2."]}, "run_times": {"this_property": ["r²SCAN single point with band energies, 3 runs (5 atoms, 512 k-points): from 7 s (bands at 89 k-points) to 10 s (bands at 320 k-points) on 4 vCPUs (AMD EPYC), summing to 27 s.", "BoltzTraP2, band interpolation and Boltzmann transport, 2 runs (5 atoms, 5 bands): 5 s (89 irreducible k-points) and 5 s (210 irreducible k-points) on 4 vCPUs (AMD EPYC).", "Together these used 2.5 vCPU-minutes."]}}